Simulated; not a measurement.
{"formula": "Zn6InGa6", "space_group": "Immm", "property": "electric field gradients and quadrupole couplings", "method": {"name": "r²SCAN", "program": "dft", "known_error": "In our tests on 74 crystals, 83 quadrupole couplings of various elements lay typically 10% from the measured ones, and within 25% four times in five, though small ones can be far off."}, "notes": ["The gradients are for atoms at rest. Vzz is the tensor's principal value of largest size. A coupling is the size of eQVzz/h, for the isotope's tabulated quadrupole moment Q (Stone, IAEA, INDC(NDS)-0833, 2021). A site's number counts its element's sites in the structure's order.", "Spin–orbit coupling is left out, which can move the gradients at and beside In. In our tests it moved some heavy elements' by next to nothing, and Bi's in Bi₂Se₃ by over half."], "caution": "Some of these results are doubtful; see the notes after them.", "values": {"sites": {"Zn1": {"Vzz_1e21_V_per_m2": -1.23, "asymmetry": 0.52, "isotope": "67Zn", "quadrupole_coupling_size_MHz": 3.62, "highest_NQR_line_MHz": 1.04}, "Zn2": {"Vzz_1e21_V_per_m2": 1.91, "asymmetry": 0.25, "isotope": "67Zn", "quadrupole_coupling_size_MHz": 5.63, "highest_NQR_line_MHz": 1.67}, "In": {"Vzz_1e21_V_per_m2": 7.08, "asymmetry": 0.15, "isotope": "115In", "quadrupole_coupling_size_MHz": 132, "highest_NQR_line_MHz": 22.0}, "Ga1": {"Vzz_1e21_V_per_m2": -3.72, "asymmetry": 0.58, "Vzz_axis": "along c", "isotope": "69Ga", "quadrupole_coupling_size_MHz": 15.4, "highest_NQR_line_MHz": 8.11}, "Ga2": {"Vzz_1e21_V_per_m2": 3.72, "asymmetry": 0.94, "Vzz_axis": "along a", "isotope": "69Ga", "quadrupole_coupling_size_MHz": 15.4, "highest_NQR_line_MHz": 8.77}, "Ga3": {"Vzz_1e21_V_per_m2": -4.21, "asymmetry": 0.07, "Vzz_axis": "along c (towards a neighbouring Ga)", "isotope": "69Ga", "quadrupole_coupling_size_MHz": 17.4, "highest_NQR_line_MHz": 8.7}}}, "structure": {"cell": {"a": 5.33, "b": 9.065, "c": 9.173}, "sites": [["Zn", "4i", 0, 0, 0.2524], ["Zn", "8k", 0.25, 0.25, 0.25], ["In", "2b", 0, 0.5, 0.5], ["Ga", "4g", 0, 0.1672, 0], ["Ga", "4h", 0, 0.1628, 0.5], ["Ga", "4j", 0.5, 0, 0.3564]], "relaxed_in": "r²SCAN", "starting_structure": "a calculated one, made by putting other elements into a structure from the Materials Project or the Crystallography Open Database and relaxing it with the learned potential PET-OMat"}, "ground_state": {"method": "r²SCAN", "program": "dft", "energy_above_hull_meV_per_atom": 102, "magnetic_order": "none"}, "notes_on_the_results": {"notes": ["At Ga1, a coarser mesh of k-points changes the gradient by 8%.", "At Ga3, a coarser mesh of k-points changes the gradient by 6%.", "By Löwdin's projections, Ga1's p orbital along the axis of Vzz holds 1.04 electrons, and the two across it 0.72 each on average; Ga2's p orbital along the axis of Vzz holds 0.66 electrons, and the two across it 0.88 each on average; Ga3's p orbital along the axis of Vzz holds 0.82 electrons, and the two across it 0.83 each on average. These counts move charge from anions to cations, so they compare only between sites with like neighbours, and to about 0.03 electron. In our tests such counts followed large changes of a gradient, but not always those of about 10%.", "At Zn1, Zn2 and In, a coarser mesh of k-points may change the gradient by up to a quarter, or by 0.04 × 10²¹ V/m² where it is small.", "Where the asymmetry is near 1, Vzz's sign and axis say little."]}, "run_times": {"this_property": ["r²SCAN single point with electric field gradients, 2 runs (13 atoms): 11 s (384 k-points) and 24 s (864 k-points) on 16 vCPUs (AMD EPYC).", "r²SCAN single point (13 atoms, 384 k-points): 15 s on 16 vCPUs (AMD EPYC).", "Together these used 13 vCPU-minutes."]}}